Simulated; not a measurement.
{"formula": "Co3Ir", "space_group": "Imm2", "property": "orbital make-up of the electronic states", "method": {"name": "r²SCAN, with Löwdin's projections of the states", "program": "our DFT code", "known_error": "In our tests on 61 crystals, our DFT code and VASP agreed within 0.05 eV on a centre and 1 point on a share nine times in ten, but another choice of orbitals often changes a share by 10 to 60% of itself, and typically moves a centre by 0.1 eV, or by 0.3 for an early metal's d and 0.7 for a metal's p."}, "notes": ["Our DFT code projects the states on free atoms' orbitals, made orthogonal by Löwdin's method, and our own script averages over energy, so counts and shares are approximate.", "A shell's centre is the mean energy of the middle 80% of its filled states, over all its element's atoms, and its marks are the means around their 10% and 90% points. Its count includes its share of the bonds, so a formally empty shell has one too.", "Energies are from the Fermi level, and states are counted down to −12 eV. A shell may have gaps between its marks, so its centre is a mean and needn't be a level. Weight in a distant band can pull a mark far out, and the centre too.", "Densities of states are of both spins, and are converged to about 5%, except beside narrow peaks and in dips. Those at the Fermi level are averaged over about 0.1 eV, so beside a steep edge they take in its tail.", "The rest of the states lies in shells that aren't named, such as most elements' outer s, or in no orbital, as between the atoms. Most metals' empty p shells aren't projected on, so their neighbours' counts and shares take in part of that weight.", "These states are calculated without spin–orbit coupling, which would split Ir 5d.", "The remaining notes are on the crystal's structure and ground state.", "r²SCAN puts the magnetic metals Cr, Fe and Co too low in energy beside many of their compounds, so one that has been made can seem unstable, most of all where that element is among its competing phases.", "r²SCAN can give a metal moments that are too large, or that the real one lacks, and can choose the wrong order."], "caution": "The crystal's structure or ground state is in some doubt; see the notes after the results.", "values": {"filled_shells": {"Co 3d": {"electrons_per_atom": 7.7, "centre_eV": -2.67, "lower_mark_eV": -5.0, "upper_mark_eV": -0.7}, "Ir 5d": {"electrons_per_atom": 8.0, "centre_eV": -3.71, "lower_mark_eV": -6.1, "upper_mark_eV": -0.8}}, "states_at_the_fermi_level_per_eV_per_atom": 0.88, "mean_states_per_eV_per_atom_in_ranges_from_the_fermi_level": {"−1.5 to 0 eV": 1.33, "−0.3 to 0 eV": 0.82, "0 to 0.3 eV": 0.83, "0 to 1.5 eV": 1.06}, "shares_at_the_fermi_level_percent": {"Co 3d": 67, "Ir 5d": 24, "the rest": 9}, "states_at_the_fermi_level_per_eV_per_atom_of_its_element": {"Co 3d": 0.79, "Ir 5d": 0.84}}, "structure": {"cell": {"a": 2.616, "b": 8.205, "c": 4.392}, "sites": [["Co", "2a", 0, 0, 0], ["Co", "4d", 0, 0.2555, 0.3465], ["Ir", "2b", 0, 0.5, 0.9954]], "relaxed_in": "r²SCAN", "starting_structure": "a calculated one from the Alexandria database"}, "ground_state": {"method": "r²SCAN", "program": "our DFT code", "energy_above_hull_meV_per_atom": 23, "magnetic_order": "ferromagnetic"}, "notes_on_the_results": {"notes": ["Within 1.5 eV of the Fermi level the density of states, per eV and atom and averaged over about 0.1 eV, is highest (2.01) at −0.85 eV. Within 1.5 eV of the Fermi level it is lowest (0.77) at −0.25 eV.", "The remaining notes are on the crystal's structure and ground state.", "Another structure of this formula, one built by analogy with a form of Mn₃Ir, in space group P6_3/mmc, lies 7 meV per atom below the crystal."]}, "run_times": {"this_property": ["Our DFT code, r²SCAN single point with density of states (4 atoms, 14×14×14 k-mesh, 26×26×26 k-mesh for the density of states, spin-polarised): 81 s on 16 vCPUs (AMD EPYC)."]}}